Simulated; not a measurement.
{"formula": "Na3Ag3CdBr8", "space_group": "R-3m", "property": "spin–orbit splittings at the band edges", "method": {"name": "r²SCAN with spin–orbit coupling", "program": "dft", "known_error": "In our tests on 11 semiconductors with no atom heavier than tellurium, r²SCAN's split-off energies were typically 5% under the measured ones (in Carrier and Wei, arXiv:cond-mat/0403409), while its gaps are usually too narrow, and its spin splittings have had only one test against measurement (Sakano et al., arXiv:1205.3005)."}, "notes": ["The bands, and so the gap, were made self-consistent with spin–orbit coupling, with no atom moved.", "The crystal has an inversion, which with time reversal keeps every level twofold, so no band's spins are split.", "Coordinates of k are in the reciprocal axes of the conventional cell.", "The remaining notes are on the crystal's structure and ground state.", "r²SCAN+rVV10 puts Cu's and Ag's filled d levels too high, so such a compound's gap is typically 1 to 2 eV too narrow, and can close."], "values": {"r²SCAN_gap_without_the_coupling_eV": 2.84, "r²SCAN_gap_with_the_coupling_eV": 2.76, "valence_top_at": "zone-boundary point k = (0, 0, 1.5)", "conduction_bottom_at": "Γ", "valence_spin_splitting_meV": 0, "valence_spin_splitting_coefficient_α_eV_Å": 0, "conduction_spin_splitting_meV": 0, "conduction_spin_splitting_coefficient_α_eV_Å": 0}, "structure": {"cell": {"a": 8.191, "c": 20.149}, "sites": [["Na", "9d", 0.5, 0, 0.5], ["Ag", "9e", 0.5, 0, 0], ["Cd", "3a", 0, 0, 0], ["Br", "6c", 0, 0, 0.252], ["Br", "18h", 0.1622, 0.8378, 0.0789]], "relaxed_in": "r²SCAN+rVV10", "starting_structure": "a calculated one from the Alexandria database"}, "ground_state": {"method": "r²SCAN+rVV10", "program": "dft", "energy_above_hull_meV_per_atom": 14, "magnetic_order": "none"}, "notes_on_the_results": {"notes": ["Without the coupling, neither edge is a threefold level that lies clear of the other bands, so no split-off energy is given.", "The remaining notes are on the crystal's structure and ground state.", "The crystal's relaxation began in space group C2/m with 15 atoms in the primitive cell, and ended within 0.03 Å of the higher symmetry of space group R-3m."]}, "run_times": {"this_property": ["r²SCAN single point, 2 runs (15 atoms): 13 s (3×3×3 k-mesh) and 16 s (5×5×5 k-mesh) on 4 vCPUs (Intel Xeon).", "r²SCAN single point with band energies, 3 runs (15 atoms, 3×3×3 k-mesh): from 12 s (bands at 11 k-points) to 34 s (bands at 35 k-points) on 4 vCPUs (Intel Xeon), summing to 65 s.", "r²SCAN+SOC single point with band energies (15 atoms, 3×3×3 k-mesh, with a search for the band edges over many further k-points): 13 s on 16 vCPUs (Intel Xeon).", "Together these used 9.7 vCPU-minutes."]}}